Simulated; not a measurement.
{"formula": "Bi2MgCrO6", "space_group": "P-1", "property": "orbital make-up of the electronic states", "method": {"name": "r²SCAN+U (U = 1 eV on Cr), with Löwdin's projections of the states", "program": "our DFT code", "known_error": "In our tests on eleven compounds of Cr to Ni, VASP's U, which acts on other orbitals than our DFT code's, gave the d states 1 to 9 points more of the valence edge, in one made the lowest empty state another band's, and moved the d states' centre up by up to 0.4 eV and the anion's p down by up to 0.6 in the five where those were compared, while another choice of orbitals often changes a share by 10 to 60% of itself."}, "notes": ["Our DFT code projects the states on free atoms' orbitals, made orthogonal by Löwdin's method, and our own script averages over energy, so counts and shares are approximate.", "A shell's centre is the mean energy of the middle 80% of its filled states, over all its element's atoms, and its marks are the means around their 10% and 90% points. Its count includes its share of the bonds, so a formally empty shell has one too.", "What a shell has below the lowest energy that is counted, as in the 2s bands of N, O and F, is left out, so its count can be short.", "Energies are from the Fermi level, and states are counted down to −12 eV, or −17 for Bi 6s. A shell may have gaps between its marks, so its centre is a mean and needn't be a level. Weight in a distant band can pull a mark far out, and the centre too.", "The U lowers the filled states of the shell that it acts on and raises the empty ones, so these figures depend on its size.", "Densities of states are of both spins, and are converged to about 5%, except beside narrow peaks and in dips. Those at the Fermi level are averaged over about 0.1 eV, so beside a steep edge they take in its tail.", "The rest of the states lies in shells that aren't named, such as most elements' outer s, or in no orbital, as between the atoms. Most metals' empty p shells aren't projected on, so their neighbours' counts and shares take in part of that weight.", "These states are calculated without spin–orbit coupling, which would split Bi 6p.", "The remaining notes are on the crystal's structure and ground state.", "r²SCAN+U can choose the wrong magnetic order, or give one to a crystal that really has none.", "With a U, an order of the d orbitals can distort a crystal far more than it really does."], "caution": "The crystal's structure or ground state is in some doubt; see the notes after the results.", "values": {"filled_shells": {"Bi 6s": {"electrons_per_atom": 1.8, "centre_eV": -9.15, "lower_mark_eV": -10.8, "upper_mark_eV": -1.8}, "Bi 6p": {"electrons_per_atom": 1.3, "centre_eV": -4.51, "lower_mark_eV": -6.1, "upper_mark_eV": -2.1}, "Cr 3d": {"electrons_per_atom": 3.9, "centre_eV": -3.44, "lower_mark_eV": -5.8, "upper_mark_eV": -0.7}, "O 2p": {"electrons_per_atom": 5.0, "centre_eV": -3.38, "lower_mark_eV": -5.7, "upper_mark_eV": -1.4}}, "states_at_the_fermi_level_per_eV_per_atom": 0.069, "mean_states_per_eV_per_atom_in_ranges_from_the_fermi_level": {"−1.5 to 0 eV": 0.3, "−0.3 to 0 eV": 0.15, "0 to 0.3 eV": 0.058, "0 to 1.5 eV": 0.068}, "shares_at_the_fermi_level_percent": {"O 2p": 49, "Cr 3d": 40, "Bi 6s": 5, "Bi 6p": 3, "the rest": 3}, "states_at_the_fermi_level_per_eV_per_atom_of_its_element": {"Bi 6s": 0.016, "Bi 6p": 0.01, "Cr 3d": 0.27, "O 2p": 0.057}}, "structure": {"cell": {"a": 5.43, "b": 5.458, "c": 5.502, "alpha": 60.74, "beta": 89.56, "gamma": 60.27}, "sites": [["Bi", "2i", 0.2213, 0.5222, 0.7178], ["Mg", "1a", 0, 0, 0], ["Cr", "1f", 0.5, 0, 0.5], ["O", "2i", 0.199, 0.4909, 0.3122], ["O", "2i", 0.1994, 0.9964, 0.3195], ["O", "2i", 0.352, 0.9278, 0.819]], "relaxed_in": "r²SCAN+U (U = 1 eV on Cr)", "starting_structure": "a calculated one from the Alexandria database"}, "ground_state": {"method": "r²SCAN+U", "program": "our DFT code", "energy_above_hull_meV_per_atom": 89, "magnetic_order": "ferromagnetic", "kind_of_order_is_decided_in_this_method": false}, "notes_on_the_results": {"notes": ["Within 1.5 eV of the Fermi level the density of states, per eV and atom and averaged over about 0.1 eV, is highest (0.52) at the lower end of that range. Unaveraged, it is under 0.002, as in a gap or a very light band, from about +0.73 to +1.18 eV.", "The remaining notes are on the crystal's structure and ground state.", "The crystal's relaxation began in space group C2/m with 10 atoms in the primitive cell, and didn't keep that symmetry.", "The magnetic order is undecided, since the lowest states are too close to rank with confidence.", "The electrons with a U may settle in several states, and this is the lowest that a search found in this cell.", "The crystal comes out as a metal with its U, which suits insulators: a U favours moments, and an order of charges or orbitals that would open a gap can be missed.", "Spin–orbit coupling takes the ground state's density of states at the Fermi level from 0.07 to 0.09 per eV per atom."]}, "run_times": {"this_property": ["Our DFT code, r²SCAN+U single point with density of states (20 atoms, 256 k-points, 1,568-point k-mesh for the density of states, spin-polarised): 4.5 min on 16 vCPUs (AMD EPYC)."]}}